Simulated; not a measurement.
{"property": "adsorption energy", "adsorbate": "NH3", "adsorbate_name": "ammonia", "adsorbate_formula": "H3N", "surface": "bare Cu(111)", "series": ["Adsorption of the hydrides of C, N, O and F on bare Cu(111), changing the element", "Adsorption of the hydrides of group 15 on bare Cu(111), changing the element", "Adsorption of ammonia and the methylamines on bare Cu(111), changing the number of methyl groups", "Adsorption of ammonia and the primary amines, RNH2, on bare Cu(111), changing the group R", "Adsorption of NHx on bare Cu(111), changing the number of H", "Adsorption of NH3 on the close-packed faces of bare metals, changing the metal", "Adsorption of NH3 on bare Cu, changing the face", "Adsorption of NH3 on the metals, nitrides and oxides that meet in selective deposition, changing the surface"], "definition": "The energy of the slab with one adsorbate, less those of the relaxed clean slab and the free adsorbate, so that a negative one means binding. It has no zero-point, thermal or spin–orbit term.", "method": "Plane-wave PAW DFT, with a dipole correction and Gaussian smearing of 0.2 eV, extrapolated to none. r²SCAN+rVV10 relaxed the slabs at a cutoff of 570 eV with a shifted 2×2 mesh, and their energies are single points with a shifted 4×4 mesh. rev-vdW-DF2, vdW-DF2 and RPBE each relaxed the lowest structure and its references again, with no search of its own (so a looser form may be lower in it) and with the slab scaled to its own lattice, at 510 eV (570 for vdW-DF2). The free adsorbate is in a box, at Γ with 0.01 eV of smearing. The DFT code's cutoffs are the middle of a smooth edge, and its single points have its search for lower electronic states. The slab's runs have no spin.", "slab": "The slab was cut from the bulk crystal, with 4 atomic layers. The lowest 2 are held at the bulk's places. Its cell has 64 Cu, and one adsorbate on one side, which is 1.14 per nm².", "search": "The learned potential PET-MAD with D3 and another learned potential proposed poses from 208 starts and 64 further moves. DFT took a few steps in 8 trials, and went on to relax 3. The search was for the whole molecule, and didn't look for its reactions, whose products may lie much lower. Starts were put in contact, so a barrier may lie between the gas and a structure here.", "known_errors": "Against 16 measured energies of NH₃ and small organic molecules on Cu, Ag, Au and Pt, r²SCAN+rVV10 failed our check. It missed them by 0.22 eV on average (31% of their mean), always binding too strongly, and changes between like cases by 0.22 eV (42%). The other methods' errors in the energies were 11% in rev-vdW-DF2, 34% in vdW-DF2 and 55% in RPBE (4 cases). Against the RPA on its own structures, on Cu, Ru, Mo and TiN, r²SCAN+rVV10 bound molecules more strongly by 0.42 eV on average (44%, in 38 cases), and atoms and radicals by 0.45 eV (12%, in 17). rev-vdW-DF2 did so by 21% and 13%. In 70 random cases, two searches that were at least as thorough as this one differed by over 0.05 eV in five (by up to 1.2 eV, or about 50%), and in a sixth only one of them found a minimum with the molecule whole. So a lower structure is missed in a few per cent or more. In 25 cases, 1.3 to 2 times the area moved the energy by 0.02 eV on average (1%), and 0.19 at most. On ten metallic faces two more held layers moved CO's and O's energies by 0.06 eV on average (2%), and by 0.13 at most.", "adsorption_energy_eV": {"r²SCAN+rVV10": -0.81, "rev-vdW-DF2": -0.68, "vdW-DF2": -0.49, "RPBE": -0.28}, "agreement": "The 4 functionals agree on the sign. They span 0.53 eV, or 65% of r²SCAN+rVV10's value.", "log10_of_the_desorption_rate_per_s": {"about": "Only an estimate, which takes the binding energy for the barrier. Its prefactor of 1e15 per second is assumed, and could be off by two or three powers of ten. Each 0.1 eV of error in the energy is about another, and r²SCAN+rVV10 mostly binds too strongly, so the true rate is probably higher, and may lie outside the range. A reaction may come first.", "150 °C": {"r²SCAN+rVV10": 5, "range_over_the_functionals": [5, 12]}, "300 °C": {"r²SCAN+rVV10": 8, "range_over_the_functionals": [8, 13]}}, "in_r²SCAN+rVV10": {"geometry": {"about": "A bond here is a distance within 0.4 Å of the sum of two covalent radii, or 0.3 Å with H.", "binding": "Its N is bonded to 1 Cu of the surface.", "bonds_to_the_surface": {"adsorbate N (which had bonds to 3 H) to surface Cu": {"ang": [2.08], "bond_index_ICOBI": [0.2]}}, "height_of_its_lowest_N_over_the_outermost_Cu_ang": 2.23, "its_most_changed_bonds_free_and_adsorbed_ang": {"N–H": [[1.013, 1.015], [1.013, 1.015], [1.013, 1.015]]}, "angles_free_and_adsorbed_deg": {"at its bonded N": [[106.4, 106.5, 106.5], [108.1, 108.1, 108.1]]}, "largest_move_in_the_slab_but_for_H_ang": {"Cu": 0.16}, "shortest_distance_to_its_periodic_images_ang": 8.43}, "parts_of_the_energy_eV": {"straining_the_slab": 0.07, "straining_the_adsorbate": 0.01, "joining_the_two_in_those_shapes": -0.89}, "rVV10's_term_within_the_whole_eV": -0.16, "bader_charges_e": {"net_on_the_adsorbate's_atoms": 0.1, "at_its_closest_bonds_before_and_after": {"adsorbate N (which had bonds to 3 H)": [-1.05, -1.09], "surface Cu": [-0.03, 0.17]}}, "dipole_of_the_free_adsorbate_debye": 1.5, "work_function_clean_and_covered_eV": [4.93, 3.9], "d_band_centre_of_the_clean_site_from_the_fermi_level_eV": {"Cu": -2.6}, "vibrations": {"about": "Harmonic and unscaled. The slab is fixed but for atoms bonded to the adsorbate (unless 6.5 or more times as heavy as their partner), so some modes are partly the slab's. The zero-point change is with all of it fixed. The adsorbed list has only modes with over 12% of their kinetic energy on the adsorbate. Modes against the surface are rough, and those under 100 cm⁻¹ aren't listed.", "free_per_cm": [3594, 3594, 3467, 1668, 1667, 1039], "adsorbed_per_cm": [3556, 3553, 3425, 1636, 1635, 1158, 521, 519, 318, 125], "change_of_zero_point_energy_on_adsorption_eV": 0.09}, "other_relaxed_structures": [{"binding": "Its N is near enough to the surface's Cu for a long or partial bond.", "closest_bonds": ["adsorbate N (which had bonds to 3 H) to surface Cu, 2.72 Å"], "energy_from_the_same_zero_eV": -0.3}], "structure": {"about": "In Å, from the slab's nearest atom, with z along the outward normal.", "cell_ang": [[10.07, 0.0, 0.0], [-5.035, 8.721, 0.0], [0.0, 0.0, 23.0]], "adsorbate": ["N -0.01 0.00 2.08", "H -0.79 -0.54 2.44", "H 0.85 -0.40 2.45", "H -0.09 0.95 2.44"], "nearest_atoms_of_the_slab": ["Cu 0.00 0.00 0.00", "Cu -1.27 2.21 -0.18", "Cu -1.28 -2.20 -0.18", "Cu 2.54 0.00 -0.18", "Cu -2.54 0.00 -0.18", "Cu 1.27 2.20 -0.18", "Cu 1.27 -2.20 -0.18", "Cu 0.00 4.37 -0.15", "Cu -3.78 -2.18 -0.15", "Cu 3.78 -2.18 -0.15"]}}, "as_the_other_functionals_relaxed_it": {"rev-vdW-DF2": {"lattice_longer_by_percent": 1.3, "bond_from_its_N_to_Cu_ang": 2.1}, "vdW-DF2": {"lattice_longer_by_percent": 5.4, "bond_from_its_N_to_Cu_ang": 2.21}, "RPBE": {"lattice_longer_by_percent": 3.2, "bond_from_its_N_to_Cu_ang": 2.19}}, "orbital_levels_from_the_vacuum_eV": {"about": "An empty level within 1.2 eV of the vacuum is left out.", "r²SCAN+rVV10": {"free_adsorbate": {"highest_filled": -6.49}}}, "runs_below": "They are those on the slab with its adsorbate, and any that ran out of memory. The references' had like inputs, and are left out with their warnings. The first steps were stopped after six on purpose, which the DFT code can call a failure.", "run_times": ["relaxations with a learned potential, and not DFT, 2 runs (68 atoms): 1 to 13 s each on one shared H100.", "anneals by molecular dynamics, and relaxations with a learned potential, and not DFT (68 atoms): 35 s on one shared H100.", "search for poses with the learned potential PET-MAD-S 1.6.0 and D3 (68 atoms): 955 s on 16 vCPUs (AMD EPYC).", "r²SCAN+rVV10 first steps from several poses in the DFT code, 2 runs (68 atoms): 405 to 427 s each on 8 vCPUs (AMD EPYC).", "r²SCAN+rVV10 relaxation (68 atoms): 143 s on 8 vCPUs (AMD EPYC).", "r²SCAN+rVV10 forces at displaced structures, for vibrations, in the DFT code (68 atoms): 973 s on 8 vCPUs (AMD EPYC).", "r²SCAN+rVV10 single point, 2 runs (68 atoms): 268 to 491 s each on 8 vCPUs (AMD EPYC).", "rev-vdW-DF2 relaxation (68 atoms): 67 s on 8 vCPUs (AMD EPYC).", "rev-vdW-DF2 single point (68 atoms): 68 s on 8 vCPUs (AMD EPYC).", "vdW-DF2 relaxation (68 atoms): 200 s on 8 vCPUs (AMD EPYC).", "vdW-DF2 single point (68 atoms): 52 s on 16 vCPUs (AMD EPYC).", "RPBE relaxation (68 atoms): 69 s on 8 vCPUs (AMD EPYC).", "RPBE single point (68 atoms): 36 s on 16 vCPUs (AMD EPYC)."]}